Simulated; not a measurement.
{"formula": "Cu2SiO3", "space_group": "Imm2", "property": "surface energy and band edges", "of": {"face": "(1 4 1)", "terminations": ["O, with 2 O at 0.72 Å beneath it as cut", "Cu, with Si at 0.12 Å beneath it as cut"]}, "method": {"name": "r²SCAN on a slab", "program": "dft"}, "notes": ["The slab's two sides differ, so its energy and stress are their means, and any pair of numbers is in the order of the terminations.", "The slab is bare and stoichiometric. A learned potential (PET-OMat) chose its cut.", "The remaining notes are on the crystal's structure and ground state.", "r²SCAN binds monovalent Cu in oxides too weakly against divalent Cu and the metal, by about 0.1 eV for each Cu atom in our test against measurement. So it makes Cu₂O unstable against CuO and Cu, though the real one is stable.", "r²SCAN puts Cu's and Ag's filled d levels too high, so such a compound's gap is typically 0.8 to 1.5 eV too narrow, and can close."], "caution": "Some of these results are doubtful; see the notes after them.", "values": {"mean_surface_energy_J_per_m2": null, "ionisation_energy_eV": null, "electron_affinity_eV": null}, "structure": {"cell": {"a": 2.834, "b": 10.689, "c": 4.382}, "sites": [["Cu", "4d", 0, 0.278, 0], ["Si", "2a", 0, 0, 0.0418], ["O", "2b", 0, 0.5, 0.341], ["O", "4d", 0, 0.1264, 0.2458]], "relaxed_in": "r²SCAN", "starting_structure": "a guess, made by putting other elements into a known structure and scaling its cell", "slab": {"atoms": 54, "thickness_A": 16.0, "surface_cell": {"a": 5.22, "b": 7.17, "gamma": 86.3}}}, "ground_state": {"method": "r²SCAN", "program": "dft", "energy_above_hull_meV_per_atom": 231, "magnetic_order": "none"}, "notes_on_the_results": {"notes": ["As cut, the slab has an electric field inside, from a polar cut or from charge that passes between its sides, and it wasn't relaxed. Another termination of this face needn't have one. Such a field tilts a slab's levels, and makes its energy depend on its thickness. So its figures are unreliable, and none is given as a value.", "The cut breaks 8.0 Cu–O (1.95 to 2.07 Å) and 5.4 Si–O (1.62 to 1.67 Å) bonds per nm², besides 10.7 Cu–Cu (2.68 to 2.83 Å) and 5.4 Cu–O (2.80 Å) contacts, for the two new faces together.", "The remaining notes are on the crystal's structure and ground state.", "The crystal's relaxation moved far from the starting structure."], "on_the_method": {"known_error": "None applies, since it gives no value."}}, "run_times": {"this_property": ["The learned potential PET-OMat, first guess at the structure, which DFT may not use (6 atoms): 9 s on 4 vCPUs (AMD EPYC).", "The learned potential PET-OMat, screening and relaxations of candidate slabs, 4 runs (at most 128 atoms): from 94 s (1 face) to 6.7 min (14 faces) on 16 vCPUs (AMD EPYC), summing to 13 min.", "r²SCAN relaxation in a fixed cell, 8 runs (cell with vacuum): from 40 s (48 atoms, 18 k-points, 6 steps) to 3.3 min (54 atoms, 42 k-points, 10 steps) on 16 vCPUs (AMD EPYC), summing to 12 min.", "r²SCAN single point, 16 runs: from 18 s (36 atoms, 12 k-points, cell with vacuum) to 3.0 min (54 atoms, 100 k-points, cell with vacuum) on 16 vCPUs (AMD EPYC), summing to 22 min.", "r²SCAN single point, 4 runs: from 21 s (6 atoms, 540 k-points) to 52 s (48 atoms, 8 k-points, cell with vacuum) on 4 vCPUs (AMD EPYC), summing to 1.9 min.", "r²SCAN single point with band energies (72 atoms, 21 k-points, bands at 21 k-points, cell with vacuum): 95 s on 16 vCPUs (AMD EPYC).", "r²SCAN single point with band energies, 2 runs (6 atoms, bands at 1 k-point): 8 s (288 k-points) and 10 s (384 k-points) on 4 vCPUs (AMD EPYC).", "HSE06 single point (6 atoms, 288 k-points): 13 s on 16 vCPUs (AMD EPYC).", "HSE06 single point, 3 runs (cell with vacuum): from 1.8 min (36 atoms, 12 k-points) to 2.9 min (36 atoms, 16 k-points) on 16 vCPUs (AMD EPYC), summing to 6.9 min.", "Together these used 15 vCPU-hours.", "These runs were for 4 cuts of its faces together."]}}